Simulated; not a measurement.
{"formula": "Hf3Rh2PdGaAl2", "space_group": "Amm2", "property": "optical response and colour of a metal", "method": {"name": "r²SCAN", "program": "dft", "known_error": "In our tests on 21 metals, its reflectance near 633 nm missed the measured one by 4 percentage points in the median, but by 19 to 28 in copper, TiN and AuAl₂, and in an earlier test by 38 in VN."}, "notes": ["The spectrum is that of independent particles, without local fields or spin–orbit coupling. The free electrons' damping isn't calculated, but taken as 0.1 eV. The transitions between bands are smeared by 0.1 eV, and their lifetimes, which would smooth peaks and dips, are left out.", "A reflectance is a flat surface's at normal incidence, and the colour is that of its mirror reflection in daylight. They and ε are means over polarisations. The film is free-standing and has that mean ε, and the sunlight is AM1.5G. The sphere is far smaller than the wavelength, and a value for a range is a mean over photon energy.", "The lowest plasmon is taken as the first energy at which ε₁ rises through zero with an ε₂ under 2, or under 5 if that zero is sharp. The strongest peak of energy loss can lie far higher. Over 8 eV ε₁ often grazes zero, so the plasmon can be many eV wide, and another zero could have counted. Its energy hasn't been tested against measurement."], "structure": {"cell": {"a": 3.304, "b": 12.536, "c": 7.319}, "sites": [["Hf", "2a", 0, 0, 0], ["Hf", "4d", 0, 0.1993, 0.3956], ["Rh", "4e", 0.5, 0.1687, 0.0929], ["Pd", "2a", 0, 0, 0.5952], ["Ga", "2b", 0.5, 0, 0.324], ["Al", "4e", 0.5, 0.1321, 0.7313]], "relaxed_in": "r²SCAN", "starting_structure": "a calculated one from the Open Quantum Materials Database"}, "values": {"unscreened_plasma_energy_of_free_electrons_eV": 3.24, "least_unscreened_plasma_energy_over_polarisations_eV": 1.74, "polarisation_of_plasmon_and_onset": "along a", "lowest_plasmon_eV": 17.15, "interband_onset_eV": null, "reflectance_percent": {"450 nm": 52, "550 nm": 52, "633 nm": 54, "650 nm": 53}, "permittivity_at_633_nm": {"ε1": 7.5, "ε2": 25}, "interband_ε2": {"0.5 eV": 27, "0.75 eV": 16, "1 eV": 19, "1.25 eV": 32, "1.5 eV": 26, "2 eV": 25, "3 eV": 16, "5 eV": 11}, "colour_CIELAB": {"L*": 78, "a*": 1, "b*": 0, "C*": 1}, "sunlight_absorbed_by_an_opaque_piece_percent": 45, "daylight_through_a_10_nm_film_percent": 19, "width_of_hyperbolic_range_eV": 0.3, "absorption_of_a_small_sphere_in_water_um2_per_um3": {"400 to 700 nm": 12, "700 to 1350 nm": 4.4}, "mean_interband_ε2_from_800_to_2500_nm": 23}, "ground_state": {"method": "r²SCAN", "program": "dft", "energy_above_hull_meV_per_atom": 7, "magnetic_order": "none"}, "notes_on_the_results": {"notes": ["The free electrons' plasma energy is 3.24 eV (5.0 along a, 1.8 along b and 1.7 along c). The plasmon is given for light polarised along a, where the crystal conducts best. That polarisation's ε₁ first rises through zero at 1.10 eV, but with an ε₂ of 16 that is too damped to count as a plasmon. The lowest zero that is sharp, or has little loss, is the plasmon at 17.15 eV.", "Up to 8 eV, the mean ε₂ of the transitions between bands has local peaks of 32 at 1.2 eV and 14 at 4.3 eV. For light polarised along a, the ε₂ of the transitions between bands is already over 1 at 0.3 eV, the lowest energy that is looked at, so no onset is given. A clear window, in which it stays under 1 just above the plasmon, is looked for only where the plasmon lies under 5 eV.", "At 633 nm, depending on the polarisation, it reflects 49% along a, 56% along b and 56% along c, a contrast of 7 points.", "Between 0.5 and 5 eV, a small sphere of it in water absorbs with its most prominent peak at 3.83 eV, where its cross-section for each volume is 33 μm² per μm³ and ε is −0.02 + 9.7i for the polarisation that absorbs most. By 5 eV that cross-section has risen further, to 48. The sphere's plasmon needs ε₁ near −3.5 and a small ε₂.", "From 0.59 eV to 0.89 eV the crystal is hyperbolic: ε₁ is negative for one polarisation and positive for another, and in both larger in size than ε₂. The loss matters least at 0.67 eV, where ε is −44 + 28i along a, 20 + 18i along b and 24 + 15i along c. Its lower end is set by the positive ε₁, and just beyond it ε is 18 + 19i along c. Its upper end is set by the negative ε₁, and just beyond it ε is −17 + 17i along a."]}, "run_times": {"this_property": ["r²SCAN single point with independent-particle optics (9 atoms, 396 k-points, 99-point k-mesh for the optics, 153 bands, k·p interpolation between the k-points): 2.0 min on 4 vCPUs (AMD EPYC)."]}}